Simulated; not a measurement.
{"formula": "ZnInGaO4", "crystal": "ordered InGaZnO4", "space_group": "R3m", "property": "how much a point defect lowers the lattice thermal conductivity", "of": {"defect": "V on In's site", "site": "3a (0, 0, 0.2153)", "charge": 1, "unpaired_electrons": 1, "guest's_distance_from_that_site_in_r²SCAN_Å": 0.06, "masses_amu": {"V": 50.9, "In": 114.8}, "1e20_per_cm3_as_percent_of_the_atoms": 0.12}, "series": ["Defects on In's site in ordered InGaZnO4, at a charge of +1, as scatterers of heat", "V on In's site in ordered InGaZnO4, at each charge, as a scatterer of heat", "V on In's site in different crystals, at a charge of +1, as a scatterer of heat"], "method": {"programs": "VASP 6.6.1 for the forces, phono3py 4.13 for three-phonon scattering and the Boltzmann equation, FourPhonon 1.3 for four-phonon scattering, and our own scripts for the sum over the three lowest branches, isotope scattering (by Tamura's formula), relaxations, force constants and T-matrix", "steps": ["The defect's spin and starting structure were taken from a separate search of ours in VASP, among several structures. By that search's energies in r²SCAN, set against HSE06's band edges, this is its stable charge for Fermi levels from 1.4 to 2.27 eV above the valence-band top, in a gap of 3.03 eV.", "It was relaxed in r²SCAN in supercells of 63 and 175 sites, and from r²SCAN's structure in HSE06 and in PBEsol in 63, each at that method's own lattice constants, in a uniform background charge, with its spin held. Its distances and stretching constants are given for the large supercell in r²SCAN, and for the small one in the other two.", "In each of those, force constants were calculated for the guest and its first neighbours, and for any far-moved or spin-bearing atoms and their neighbours, by moves of ±0.02 Å, with symmetry used for equivalent atoms. In r²SCAN's small supercell that was done for the nearest 14 atoms, out to about the second neighbours, and every method takes the outer ones' part from there. HSE06 and PBEsol take the change from the small supercell to the large one from r²SCAN. Further out, to about 9 Å, the change in the force constants comes from the defect's strain and the pure crystal's third-order constants.", "Each phonon's rate of scattering is the T-matrix's, which holds to all orders for one defect in an endless crystal (after Mingo and others, 2010). It's averaged over the defect's orientations, multiplied by the concentration, and added to the phonon's other rates. A rate that is given for a frequency is a weighted mean over the phonons within about 12% of it, each scaled to it as the fourth power (or within about 20% and as the square, for the pure crystal's). So near a sharp resonance it can be far from the rate at that very frequency. Mass and bonds interfere, so their separate parts don't add up to the whole. A resonance here is a frequency at which one scattering channel's phase shift rises through an odd multiple of π/2, where that channel scatters as strongly as it can. It may be sharp or very broad, and is counted only if the shift goes on by at least 0.1π before it falls back. The shifts are found with the crystal's spectrum smoothed over about 0.2% of its highest frequency, so a resonance that needs a sharper feature of that spectrum, such as a flat band's edge, isn't counted. In 200 tests on coarser grids of frequencies and wavevectors, 96% gave the same result within 3%. In the others the lowest resonance moved by up to 60%, or was found on only one grid.", "The pure crystal was relaxed in each method, at 0 K and with no thermal expansion. HSE06's was relaxed in r²SCAN with the hybrid's change in the forces and stress added, as found in a supercell of 63 atoms.", "Its harmonic force constants come from moving each atom by ±0.02 Å, in r²SCAN in a supercell of 224 atoms. HSE06's and PBEsol's are those, plus the method's own difference from r²SCAN in 63 atoms. Each supercell has one k-point, away from Γ, and a cutoff of 420 eV. The dipoles' long-range part has VASP's Born charges in PBEsol, and the electronic permittivity in r²SCAN from our DFT code. It's multiplied by 1.07 in HSE06 and 0.89 in PBEsol, as fitted to their distant force constants.", "Its third- and fourth-order constants were fitted to the forces in small, randomly shaken supercells, in r²SCAN and in PBEsol. HSE06 has no fit of its own. It takes r²SCAN's, with the third order multiplied by 0.97, the ratio of the two methods' cubic forces in one shaken supercell.", "The conductivity is the lattice's alone, with three-phonon, four-phonon and natural isotope scattering, and is a mean over directions unless one is named. Relaxation times were summed over a mesh of 4,761 wavevectors, except in the three lowest branches, which our own script summed over 6,000 distinct ones that crowd towards Γ. There the three- and four-phonon rates are interpolated, with the three-phonon ones near Γ calculated on meshes two and four times as fine. For longer waves than were calculated, both are taken to fall as the square of the frequency. What the full solution of the Boltzmann equation adds to the relaxation times' result was taken from a mesh of 729 wavevectors, and the tunnelling between branches was added."], "known_error": "This method missed our pass mark against measurements at 300 K. For 11 impurities that give few free carriers, r²SCAN's added thermal resistivity is typically off by a factor of 1.6, either way, where the mark was 1.5. The worst three are off by 2.5 to 3, and the conductivity itself typically by 22%. Of 21 pairs of their samples that differ clearly, 15 are in the right order. A twelfth impurity gave no result. No oxide is in that check. It's much worse for dopants that give free carriers. For five in Si, 3C-SiC and GaN, the measured added resistivity is typically four times r²SCAN's, and can be far more, probably because the carriers' own scattering is left out. So these values aren't those of a crystal with that many free carriers. The change in the force constants is cut off beyond the nearest atoms, in every method alike. Against r²SCAN's own forces for a frozen sound wave, on ten dopants, that put the bonds' part of the scattering off by about 10% in the middle of the acoustic band, and by a typical factor of 1.5 (2.7 at worst) at the lowest frequencies tested, either way. Against published calculations of 12 defects, r²SCAN's added resistivity is within 40% for nine. For three shallow dopants it's about two to four times smaller than theirs, which we haven't explained."}, "results": {"r²SCAN": {"mean_conductivity_at_300_K_without_free_carriers_W_per_m_K": {"pure": 24.6, "1e17 per cm³": 24.6, "1e18 per cm³": 24.6, "1e19 per cm³": 24.0, "1e20 per cm³": 20.8, "1e21 per cm³": 13.0}, "defects_per_cm3_that_lower_it_by": {"a tenth": 5.3e+19, "half": "over 1e21"}, "with_1e20_defects_per_cm3": {"fall_at_300_K_percent": 16, "added_thermal_resistivity_at_300_K_m_K_per_kW": 7.5, "conductivity_at_300_K_with_part_of_the_scattering_W_per_m_K": {"the change of mass alone": 23.5, "the change of the bonds alone": 21.1}, "other_conductivities_W_per_m_K": {"across c, at 300 K": {"pure": 27.8, "with_defects": 23.0}, "along c, at 300 K": {"pure": 18.2, "with_defects": 16.3}, "at 200 K": {"pure": 43.5, "with_defects": 33.7}, "at 400 K": {"pure": 17.2, "with_defects": 15.2}, "at 600 K": {"pure": 10.6, "with_defects": 9.78}, "with boundaries that limit free paths to 20 nm, at 300 K": {"pure": 5.76, "with_defects": 5.1}, "with boundaries that limit free paths to 100 nm, at 300 K": {"pure": 10.4, "with_defects": 8.58}, "with boundaries that limit free paths to 1000 nm, at 300 K": {"pure": 17.0, "with_defects": 13.7}}, "below_which_half_of_the_heat_is_carried_by_relaxation_times_at_300_K": {"frequency_THz": {"pure": 1.7}, "free_path_nm": {"pure": 180}}, "mean_scattering_rates_of_phonons_at_300_K_per_ns": {"0.5 THz": {"by_the_defects": 0.024, "by_their_mass_alone": 0.0048, "by_their_bonds_alone": 0.019, "in_the_pure_crystal": 1.8}, "1 THz": {"by_the_defects": 0.37, "by_their_mass_alone": 0.074, "by_their_bonds_alone": 0.3, "in_the_pure_crystal": 8.0}, "1.5 THz": {"by_the_defects": 2.0, "by_their_mass_alone": 0.38, "by_their_bonds_alone": 1.9, "in_the_pure_crystal": 21}, "2 THz": {"by_the_defects": 8.3, "by_their_mass_alone": 0.84, "by_their_bonds_alone": 14, "in_the_pure_crystal": 37}, "3 THz": {"by_the_defects": 53, "by_their_mass_alone": 12, "by_their_bonds_alone": 43, "in_the_pure_crystal": 130}, "4 THz": {"by_the_defects": 49, "by_their_mass_alone": 15, "by_their_bonds_alone": 58, "in_the_pure_crystal": 170}}}, "lowest_resonance": {"frequency_THz": 2.4}, "the_guest's_neighbours": [{"to": "1 O", "distance_Å": 1.88, "stretching_constant_eV_per_Å2": 5.5}, {"to": "2 O", "distance_Å": 1.98, "stretching_constant_eV_per_Å2": 2.9}, {"to": "1 O", "distance_Å": 2.02, "stretching_constant_eV_per_Å2": 1.1}, {"to": "2 O", "distance_Å": 2.05, "stretching_constant_eV_per_Å2": 1.5}], "In's_neighbours_in_the_pure_crystal": [{"to": "6 O", "distance_Å": 2.19, "stretching_constant_eV_per_Å2": 4.3}], "principal_stiffnesses_against_moving_that_atom_alone_eV_per_Å2": {"V": [13.5, 17.5, 19.2], "In in the pure crystal": [10.3, 19.5, 19.5]}}, "HSE06": {"no_result": "The electrons didn't reach self-consistency in HSE06 by any of the solvers that were tried. "}, "PBEsol": {"mean_conductivity_at_300_K_without_free_carriers_W_per_m_K": {"pure": 23.3, "1e17 per cm³": 23.3, "1e18 per cm³": 23.3, "1e19 per cm³": 22.7, "1e20 per cm³": 19.5, "1e21 per cm³": 12.3}, "defects_per_cm3_that_lower_it_by": {"a tenth": 4.9e+19, "half": "over 1e21"}, "with_1e20_defects_per_cm3": {"fall_at_300_K_percent": 16, "added_thermal_resistivity_at_300_K_m_K_per_kW": 8.4, "conductivity_at_300_K_with_part_of_the_scattering_W_per_m_K": {"the change of mass alone": 22.3, "the change of the bonds alone": 19.6}, "other_conductivities_W_per_m_K": {"across c, at 300 K": {"pure": 26.2, "with_defects": 21.5}, "along c, at 300 K": {"pure": 17.5, "with_defects": 15.5}, "at 200 K": {"pure": 41.0, "with_defects": 31.5}, "at 400 K": {"pure": 16.3, "with_defects": 14.2}, "at 600 K": {"pure": 10.2, "with_defects": 9.31}, "with boundaries that limit free paths to 20 nm, at 300 K": {"pure": 5.48, "with_defects": 4.82}, "with boundaries that limit free paths to 100 nm, at 300 K": {"pure": 9.81, "with_defects": 8.03}, "with boundaries that limit free paths to 1000 nm, at 300 K": {"pure": 16.0, "with_defects": 12.8}}, "below_which_half_of_the_heat_is_carried_by_relaxation_times_at_300_K": {"frequency_THz": {"pure": 1.6}, "free_path_nm": {"pure": 190}}, "mean_scattering_rates_of_phonons_at_300_K_per_ns": {"0.5 THz": {"by_the_defects": 0.026, "by_their_mass_alone": 0.0053, "by_their_bonds_alone": 0.021, "in_the_pure_crystal": 1.9}, "1 THz": {"by_the_defects": 0.41, "by_their_mass_alone": 0.081, "by_their_bonds_alone": 0.35, "in_the_pure_crystal": 8.4}, "1.5 THz": {"by_the_defects": 2.3, "by_their_mass_alone": 0.41, "by_their_bonds_alone": 2.3, "in_the_pure_crystal": 22}, "2 THz": {"by_the_defects": 15, "by_their_mass_alone": 0.92, "by_their_bonds_alone": 40, "in_the_pure_crystal": 40}, "3 THz": {"by_the_defects": 40, "by_their_mass_alone": 11, "by_their_bonds_alone": 34, "in_the_pure_crystal": 120}, "4 THz": {"by_the_defects": 54, "by_their_mass_alone": 18, "by_their_bonds_alone": 57, "in_the_pure_crystal": 190}}}, "lowest_resonance": {"frequency_THz": 2.3}, "the_guest's_neighbours": [{"to": "1 O", "distance_Å": 1.85, "stretching_constant_eV_per_Å2": 7.0}, {"to": "2 O"}, {"to": "1 O", "distance_Å": 2.01, "stretching_constant_eV_per_Å2": 0.1}, {"to": "1 O"}, {"to": "1 O", "stretching_constant_eV_per_Å2": 0.9}], "In's_neighbours_in_the_pure_crystal": [{"to": "6 O", "distance_Å": 2.19, "stretching_constant_eV_per_Å2": 4.1}], "principal_stiffnesses_against_moving_that_atom_alone_eV_per_Å2": {"V": [12.6, 16.4, 18.6], "In in the pure crystal": [9.7, 18.4, 18.4]}}}, "structure": {"host": {"cell_in_Å": {"r²SCAN": {"a": 3.317, "c": 25.809}, "HSE06": {"a": 3.313, "c": 25.837}, "PBEsol": {"a": 3.317, "c": 25.791}}, "sites_in_r²SCAN": [["Zn", "3a", 0.0, 0.0, -0.0004], ["In", "3a", 0.0, 0.0, 0.2153], ["Ga", "3a", 0.0, 0.0, 0.4313], ["O", "3a", 0.0, 0.0, 0.0973], ["O", "3a", 0.0, 0.0, 0.3548], ["O", "3a", 0.0, 0.0, 0.507], ["O", "3a", 0.0, 0.0, 0.9232]], "starting_structure": "a calculated one from the Materials Project"}, "the_guest's_place_in_r²SCAN_as_fractions_of_the_cell": [0.997, 0.993, 0.218], "nearby_atoms_in_r²SCAN_in_Å_from_the_guest_with_x_along_a_and_y_in_the_plane_of_a_and_b": [["V", 0.0, 0.0, 0.0], ["O", 0.0, -1.62, 0.95], ["O", -1.49, 0.88, 0.97], ["O", 1.49, 0.88, 0.97], ["O", 0.0, 1.7, -1.09], ["O", -1.52, -0.84, -1.1], ["O", 1.52, -0.84, -1.1], ["O", 0.0, 0.01, -3.21], ["In", 1.67, -2.83, -0.11], ["In", 3.29, 0.02, -0.08], ["In", -3.29, 0.02, -0.08], ["In", -1.67, -2.83, -0.11], ["In", 1.64, 2.86, -0.08], ["In", -1.64, 2.86, -0.08]]}, "notes": {"on all the methods": ["These values are for this defect alone, spread at random, with no clusters or precipitates. The higher concentrations may be far more than the crystal can dissolve.", "A charged defect comes with free carriers or with other defects that balance its charge, and their own scattering is left out, as is any heat that carriers conduct. For a shallow dopant, the free carriers can scatter more than the dopant does.", "The charge's pull on the ions is included only within the supercell. In 16 tests in r²SCAN, carrying it on to 11 Å by Coulomb's law typically raised the added resistivity by about 10% (from −4 to +21%), so it's probably a little low here, unless other charges screen that pull. The rates at the lowest frequencies typically rose by half, and at most nearly threefold, while some others fell. In 56 more tests it moved the lowest resonance by over 10% in about a tenth, and at most by a factor of two.", "Scattering by the defect's spin, or by its hopping between equivalent distortions, is left out.", "Spin–orbit coupling is left out.", "In r²SCAN, the added resistivity at 1e20 per cm³ changes by 0.17% without the finest mesh of wavevectors, by relaxation times, and by 31% if the second neighbours' own force constants come from the strain alone. So the change in the bonds reaches far, and some of it probably lies beyond the atoms that were moved.", "The real material's atoms are disordered, which scatters phonons strongly. This ordered model conducts much better, so a defect lowers its conductivity by a larger share.", "The pure crystal's own force constants and scattering rates were calculated once beforehand, in 1,491 core-hours, which the runs below leave out.", "VASP prints its BRMIX warning once in a charged cell's first, rough run, since that starts from neutral atoms' density. That one is harmless."], "on PBEsol": ["Its highest filled level lies only 0.27 eV below the lowest empty one of that spin. The force constants are sensitive to that gap, and phonons may also scatter by exciting the electrons, which is left out."]}, "run_times": ["r²SCAN relaxation in VASP, 3 runs (63 atoms): 990 to 1,609 s each on 16 vCPUs (AMD EPYC).", "r²SCAN force constants in VASP, 5 runs (63 atoms): 1,441 to 2,972 s each on 16 vCPUs (AMD EPYC, Intel Xeon).", "the change in the force constants, and the supercell's stability, 3 runs: 1 to 2 s each on 4 vCPUs (AMD EPYC, Intel Xeon).", "r²SCAN relaxation in VASP, 2 runs (175 atoms): 2,983 to 6,391 s each on 32 vCPUs (AMD EPYC, Intel Xeon).", "r²SCAN force constants in VASP, 5 runs (175 atoms): 7,340 to 14,799 s each on 32 vCPUs (AMD EPYC).", "the T-matrix, and the Boltzmann equation in phono3py, 2 runs: 224 to 470 s each on 16 vCPUs (AMD EPYC, Intel Xeon).", "the scattering's phase shifts, for any resonances, 2 runs: 67 to 69 s each on 16 vCPUs (AMD EPYC).", "HSE06 relaxation in VASP (63 atoms): 10,790 s on 32 vCPUs (Intel Xeon).", "a relaxation in VASP, with no result: 13,016 s on 32 vCPUs (AMD EPYC).", "PBEsol relaxation in VASP (63 atoms): 641 s on 16 vCPUs (AMD EPYC).", "PBEsol force constants in VASP, 2 runs (63 atoms): 1,055 to 4,538 s each on 16 vCPUs (AMD EPYC)."]}